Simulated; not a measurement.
{"formula": "Mg2Si", "space_group": "Fm-3m", "property": "the elastic constants, and the bulk, shear and Young's moduli", "method": {"name": "small strains, starting from the crystal as relaxed in BLYP", "program": "our DFT code", "run_in": "BLYP", "as_run": ["Our DFT code strained the relaxed crystal, in BLYP."], "in_general": "The cell is strained slightly along each independent direction, its atoms are relaxed, and the elastic constants are read from the stresses, in the ground state's own method and magnetic order. The moduli are Hill's means for a dense polycrystal at 0 K. They say how a perfect crystal gives at first, and nothing of when it yields or breaks. Our DFT code, VASP or ABINIT gives the forces and stresses, and our own scripts fit the constants to them. Outside our DFT code they also relax the atoms, and they correct VASP's stress for its cutoff."}, "notes": ["Our DFT code strained the relaxed crystal, in BLYP."], "structure": {"cell": {"a": 6.412}, "sites": [["Mg", "8c", 0.25, 0.25, 0.25], ["Si", "4a", 0, 0, 0]], "relaxed_in": "BLYP", "starting_structure": "a measured one from the Crystallography Open Database"}, "values": {"bulk_modulus_in_GPa": 50, "shear_modulus_in_GPa": 44, "Young's_modulus_in_GPa": 102}, "notes_on_the_results": {"notes": ["Elastic constants in GPa (atoms relaxed under strains of about 1%): C₁₁ = 111, C₁₂ = 19.1, C₄₄ = 42.4.", "A polycrystal, by Hill's mean: bulk modulus 49.8 GPa, shear modulus 43.8 GPa, Young's modulus 102 GPa, Poisson's ratio 0.16."]}, "run_times": {"this_calculation": ["Our DFT code, BLYP relaxation in a fixed cell for the elastic constants, 2 runs (3 atoms, 16×16×16 k-mesh, 3 steps): 5 to 6 s each on 16 vCPUs (Intel Xeon)."]}}